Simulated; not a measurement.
{"formula": "NH4I", "space_group": "P4/nmm", "property": "spin–orbit splittings at the band edges", "method": {"name": "r²SCAN with spin–orbit coupling", "program": "dft", "known_error": "In our tests on 11 semiconductors with no atom heavier than tellurium, r²SCAN's split-off energies were typically 5% under the measured ones (in Carrier and Wei, arXiv:cond-mat/0403409), while its gaps are usually too narrow, and its spin splittings have had only one test against measurement (Sakano et al., arXiv:1205.3005)."}, "notes": ["The bands, and so the gap, were made self-consistent with spin–orbit coupling, with no atom moved.", "The crystal has an inversion, which with time reversal keeps every level twofold, so no band's spins are split.", "The remaining notes are on the crystal's structure and ground state.", "In a crystal of molecules, the gap in r²SCAN+rVV10 was typically 35 to 45% narrower than by G₀W₀ in our tests.", "With spin–orbit coupling a gap in r²SCAN+rVV10 is usually too narrow, so it needn't be nearer the real one than the gap without."], "values": {"r²SCAN_gap_without_the_coupling_eV": 4.23, "r²SCAN_gap_with_the_coupling_eV": 4.1, "valence_top_at": "Γ", "conduction_bottom_at": "Γ", "valence_spin_splitting_meV": 0, "valence_spin_splitting_coefficient_α_eV_Å": 0, "conduction_spin_splitting_meV": 0, "conduction_spin_splitting_coefficient_α_eV_Å": 0}, "structure": {"origin_choice": 2, "cell": {"a": 6.068, "c": 4.316}, "sites": [["N", "2a", 0.75, 0.25, 0], ["H", "8i", 0.25, 0.6109, 0.1379], ["I", "2c", 0.25, 0.25, 0.4751]], "relaxed_in": "r²SCAN+rVV10", "starting_structure": "a calculated one from the Materials Project"}, "ground_state": {"method": "r²SCAN+rVV10", "program": "dft", "energy_above_hull_meV_per_atom": 0, "magnetic_order": "none"}, "notes_on_the_results": {"notes": ["Without the coupling, neither edge is a threefold level that lies clear of the other bands, so no split-off energy is given."]}, "run_times": {"this_property": ["r²SCAN single point, 2 runs (12 atoms): 5 s (54 k-points) and 7 s (216 k-points) on 4 vCPUs (AMD EPYC).", "r²SCAN single point with band energies, 2 runs (12 atoms, 54 k-points): 6 s (bands at 16 k-points) and 8 s (bands at 57 k-points) on 4 vCPUs (AMD EPYC).", "r²SCAN+SOC single point with band energies (12 atoms, 54 k-points, with a search for the band edges over many further k-points): 6 s on 16 vCPUs (Intel Xeon).", "Together these used 3.3 vCPU-minutes."]}}